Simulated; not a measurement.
{"formula": "Cs2TeI6", "space_group": "Fm-3m", "property": "an insulator's gap by self-consistent GW, the same whatever the starting functional", "method": {"name": "QSGW, starting from the crystal as relaxed in r²SCAN+rVV10", "program": "VASP 6.6.1; our DFT code", "as_run": ["QSGW, by VASP on top of our DFT code's G₀W₀, on the structure that r²SCAN+rVV10 relaxed in our DFT code, without spin–orbit coupling or phonons. Starting from HSE06, the levels and orbitals are iterated in both G and the screening."], "by_quantity": ["band gap, least direct gap: QSGW"], "in_general": "Quasiparticle self-consistent GW iterates the levels and orbitals until they reproduce themselves, so it doesn't depend on the starting functional. Its screening lacks the attraction between electrons and holes and is too weak, so its gaps were 0.55 eV wider than measured ones on average over 154 crystals (Großmann and colleagues, 2025). Spin–orbit coupling and phonons, which both narrow gaps, are left out. Our DFT code calculates the first step and VASP the further cycles. Our own scripts extrapolate the first step in plane waves and k-points, add the cycles' change, corrected for their coarse mesh, and interpolate onto denser bands."}, "notes": ["QSGW, by VASP on top of our DFT code's G₀W₀, on the structure that r²SCAN+rVV10 relaxed in our DFT code, without spin–orbit coupling or phonons. Starting from HSE06, the levels and orbitals are iterated in both G and the screening."], "structure": {"cell": {"a": 11.683}, "sites": [["Cs", "8c", 0.25, 0.25, 0.25], ["Te", "4a", 0, 0, 0], ["I", "24e", 0.252, 0, 0]], "relaxed_in": "r²SCAN+rVV10", "starting_structure": "a calculated one from the Materials Project"}, "values": {"band_gap_by_QSGW_in_eV": 2.59, "least_direct_gap_by_QSGW_in_eV": 3.18}, "notes_on_the_results": {"notes": ["Band gap by QSGW: 2.59 eV, indirect, from W to L. The least direct gap is 3.18 eV, at L. In r²SCAN+rVV10 the valence-band top lies elsewhere, at Γ.", "Between the two edge states HSE06 gives a gap of 1.75 eV, one step of GW from it gives 2.33 and QSGW gives 2.59.", "Spin–orbit coupling narrows r²SCAN's gap by 0.22 eV, which isn't included."], "on_the_method": {"caveats": ["The numerical error is about ±0.25 eV, its largest part from interpolating between the mesh's k-points."], "uncertainty_of_the_calculation": {"band gap": "0.25 eV"}}}, "run_times": {"this_calculation": ["Our DFT code, G₀W₀@HSE06 quasiparticle energies with their ground state, 2 runs (9 atoms, 973 bands, 100 eV screening cutoff): 34 s (16 k-points) and 37 s (3×3×3 k-mesh) on 16 vCPUs.", "Our DFT code, G₀W₀@r²SCAN quasiparticle energies with their ground state, 3 runs (9 atoms, 1 k-point): from 24 s (973 bands, 100 eV screening cutoff) to 81 s (1,987 bands, 165 eV screening cutoff) on 4 vCPUs (Intel Xeon), summing to 2.5 min.", "Our DFT code, G₀W₀@r²SCAN quasiparticle energies with their ground state (9 atoms, 1 k-point, 3,863 bands, 260 eV screening cutoff): 50 s on 16 vCPUs (AMD EPYC).", "Our DFT code, r²SCAN+rVV10 single point with band energies (9 atoms, 3×3×3 k-mesh, bands at 4 k-points): 7 s on 4 vCPUs (Intel Xeon).", "Our DFT code, r²SCAN single point, 2 runs (9 atoms): 7 s (3×3×3 k-mesh) and 9 s (5×5×5 k-mesh) on 4 vCPUs (Intel Xeon).", "Our DFT code, r²SCAN single point with band energies, 3 runs (9 atoms, 3×3×3 k-mesh): from 9 s (bands at 15 k-points) to 11 s (bands at 22 k-points) on 4 vCPUs (Intel Xeon), summing to 30 s.", "Our DFT code, r²SCAN+SOC single point with band energies (9 atoms, 3×3×3 k-mesh, with a search for the band edges over many further k-points): 29 s on 16 vCPUs (Intel Xeon)."]}}